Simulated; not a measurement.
{"formula": "Mg3Ag2Au4", "space_group": "C2/c", "property": "plasma frequency and Fermi velocity", "method": {"name": "r²SCAN", "program": "The DFT code and BoltzTraP2 26.3.1", "known_error": "In our tests on 28 metals, its plasma frequencies missed the measured ones by 13% in the median and were mostly too high, most of all in the magnets Fe and FeSn, at 1.7 and 2.6 times the measured."}, "notes": ["BoltzTraP2 interpolated the bands from 11106 irreducible k-points. The sums over the Fermi surface are at 300 K, without spin–orbit coupling. The plasma frequency is Drude's, unscreened. All electrons are taken to have one mean free path λ, which isn't calculated. Correlations that make electrons heavier are left out."], "structure": {"cell": {"a": 13.261, "b": 9.679, "c": 4.988, "beta": 99.11}, "sites": [["Mg", "4e", 0, 0.131, 0.25], ["Mg", "8f", 0.1638, 0.3791, 0.0873], ["Ag", "8f", 0.1114, 0.1189, 0.7988], ["Au", "8f", 0.0545, 0.3706, 0.5293], ["Au", "8f", 0.2239, 0.1286, 0.3455]], "relaxed_in": "r²SCAN", "starting_structure": "a calculated one from the Alexandria database"}, "values": {"plasma_frequency_eV": 5.56, "rms_fermi_velocity_1e5_m_per_s": 9.08, "resistivity_times_mean_free_path_1e-16_ohm_m2": 15.4, "lowest_plasma_frequency_eV": 4.75, "highest_plasma_frequency_eV": 6.12, "resistivity_times_mean_free_path_along_best_axis_1e-16_ohm_m2": 13.0, "resistivity_times_mean_free_path_along_worst_axis_1e-16_ohm_m2": 19.1}, "ground_state": {"method": "r²SCAN", "program": "dft", "energy_above_hull_meV_per_atom": 57, "magnetic_order": "none"}, "notes_on_the_results": {"notes": ["The plasma frequency is 6.12 eV at 4° from c, 5.71 at 4° from the normal to the bc plane and 4.75 along b, with a root mean square of 5.56. On their own k-mesh, these sums have 0.25 states per eV and atom at the Fermi level.", "The resistivity times λ is 13.0 × 10⁻¹⁶ Ω m² at 3° from c, 15.1 at 3° from the normal to the bc plane and 19.1 along b, with a harmonic mean of 15.4."]}, "run_times": {"this_property": ["r²SCAN single point with band energies, 36 runs (18 atoms, 147 k-points): from 19 s (bands at 76 k-points) to 2.5 min (bands at 617 k-points) on 16 vCPUs, summing to 50 min.", "BoltzTraP2, band interpolation and Boltzmann transport, 4 runs (18 atoms, 7 bands): from 5 s (76 irreducible k-points) to 13 s (1,376 irreducible k-points) on 4 vCPUs (AMD EPYC), summing to 32 s.", "BoltzTraP2, band interpolation and Boltzmann transport, 2 runs (18 atoms, 7 bands): 41 s (3,872 irreducible k-points) and 5.0 min (11,106 irreducible k-points) on 32 vCPUs.", "Together these used 16 vCPU-hours."]}}